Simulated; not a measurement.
{"formula": "BaSrCu10", "space_group": "Pmmm", "property": "plasma frequency and Fermi velocity", "method": {"name": "r²SCAN", "program": "The DFT code and BoltzTraP2 26.3.1", "known_error": "In our tests on 28 metals, its plasma frequencies missed the measured ones by 13% in the median and were mostly too high, most of all in the magnets Fe and FeSn, at 1.7 and 2.6 times the measured."}, "notes": ["The sums over the Fermi surface are at 300 K, without spin–orbit coupling. The plasma frequency is Drude's, unscreened. All electrons are taken to have one mean free path λ, which isn't calculated. Correlations that make electrons heavier are left out."], "caution": "Some of these results are doubtful; see the notes after them.", "structure": {"cell": {"a": 3.959, "b": 5.313, "c": 9.207}, "sites": [["Ba", "1a", 0, 0, 0], ["Sr", "1g", 0, 0.5, 0.5], ["Cu", "1d", 0.5, 0, 0.5], ["Cu", "1f", 0.5, 0.5, 0], ["Cu", "2q", 0, 0, 0.3378], ["Cu", "2r", 0, 0.5, 0.1714], ["Cu", "4v", 0.5, 0.2545, 0.2575]], "relaxed_in": "r²SCAN", "starting_structure": "a calculated one from the Alexandria database"}, "values": {"plasma_frequency_eV": 4.27, "rms_fermi_velocity_1e5_m_per_s": 4.81, "resistivity_times_mean_free_path_1e-16_ohm_m2": 15.3, "lowest_plasma_frequency_eV": 3.28, "highest_plasma_frequency_eV": 5.53, "resistivity_times_mean_free_path_along_best_axis_1e-16_ohm_m2": 10.0, "resistivity_times_mean_free_path_along_worst_axis_1e-16_ohm_m2": 21.5}, "ground_state": {"method": "r²SCAN", "program": "dft", "energy_above_hull_meV_per_atom": 37, "magnetic_order": "none"}, "notes_on_the_results": {"notes": ["The plasma frequency is 5.53 eV along a, 3.66 along c and 3.28 along b, with a root mean square of 4.27. On their own k-mesh, these sums have 0.49 states per eV and atom at the Fermi level.", "The resistivity times λ is 10.0 × 10⁻¹⁶ Ω m² along a, 20.0 along c and 21.5 along b, with a harmonic mean of 15.3.", "A check of the slopes at some points suggests that the interpolation makes the plasma frequency about 4% too low."]}, "run_times": {"this_property": ["r²SCAN single point with band energies, 28 runs (12 atoms, 210 k-points): from 16 s to 51 s (both of those: bands at 320 k-points) on 16 vCPUs, summing to 14 min.", "BoltzTraP2, band interpolation and Boltzmann transport, 4 runs (12 atoms): from 5 s (6 bands, 80 irreducible k-points) to 12 s (7 bands, 1,188 irreducible k-points) on 4 vCPUs (AMD EPYC), summing to 31 s.", "BoltzTraP2, band interpolation and Boltzmann transport, 2 runs (12 atoms, 7 bands): 39 s (3,196 irreducible k-points) and 4.6 min (8,662 irreducible k-points) on 32 vCPUs (AMD EPYC).", "Together these used 6.6 vCPU-hours."]}}